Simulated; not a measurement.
{"formula": "Ba4Ga2O7", "space_group": "P2_1/c", "property": "infrared spectrum", "method": {"name": "r²SCAN, from the harmonic vibrations at Γ and the Born charges", "program": "dft", "known_error": "In our tests of r²SCAN on 200 measured infrared and Raman lines of 41 crystals, half of the frequencies were within 1.6% and nine in ten within 7%, soft ones worst, but no intensity was compared with a measurement."}, "notes": ["By symmetry, the optical modes are 57Ag + 57Bg, seen in Raman spectra alone; and 59Au + 58Bu, seen in infrared spectra alone.", "Only a few kinds of bond are examined in naming a mode's motion, so it may also stretch others.", "The lines are at their harmonic, transverse frequencies. Stability away from Γ wasn't calculated. Intensities are areas, averaged over directions and for a mole of the formula as it's written. A relative one has the largest as 100, and is null where symmetry forbids the line. Brackets give the direction of the field that is absorbed. Only the main shares of the kinetic energy are given.", "The remaining notes are on the crystal's structure and ground state.", "The gap in r²SCAN is typically 20 to 30% too narrow, by our tests."], "caution": "Some of these results are doubtful; see the notes after them.", "values": {"infrared_active_lines": 117, "strongest_line_cm-1": 261, "its_intensity_km_per_mol": 1026, "total_intensity_km_per_mol": 8084, "highest_polar_longitudinal_frequency_cm-1": 697, "lines": [{"frequency_cm-1": 16, "symmetry": "Au (∥ b)", "relative_intensity": 1, "raman_active": false, "kinetic_energy": "Ba 85%"}, {"frequency_cm-1": 20, "symmetry": "Ag", "relative_intensity": null, "raman_active": true, "kinetic_energy": "Ba 84%"}, {"frequency_cm-1": 20, "symmetry": "Bg", "relative_intensity": null, "raman_active": true, "kinetic_energy": "Ba 87%"}, {"frequency_cm-1": 34, "symmetry": "Bu (⊥ b)", "relative_intensity": 2, "raman_active": false, "kinetic_energy": "Ba 81%"}, {"frequency_cm-1": 38, "symmetry": "Au (∥ b)", "relative_intensity": 0, "raman_active": false, "kinetic_energy": "Ba 89%"}, {"frequency_cm-1": 41, "symmetry": "Ag", "relative_intensity": null, "raman_active": true, "kinetic_energy": "Ba 73%"}, {"frequency_cm-1": 41, "symmetry": "Bg", "relative_intensity": null, "raman_active": true, "kinetic_energy": "Ba 81%"}, {"frequency_cm-1": 44, "symmetry": "Au (∥ b)", "relative_intensity": 0, "raman_active": false, "kinetic_energy": "Ba 72%, Ga 15%"}, {"frequency_cm-1": 45, "symmetry": "Bu (⊥ b)", "relative_intensity": 3, "raman_active": false, "kinetic_energy": "Ba 81%"}, {"frequency_cm-1": 47, "symmetry": "Bg", "relative_intensity": null, "raman_active": true, "kinetic_energy": "Ba 90%"}, {"frequency_cm-1": 51, "symmetry": "Au (∥ b)", "relative_intensity": 0, "raman_active": false, "kinetic_energy": "Ba 77%"}, {"frequency_cm-1": 53, "symmetry": "Ag", "relative_intensity": null, "raman_active": true, "kinetic_energy": "Ba 89%"}, {"frequency_cm-1": 54, "symmetry": "Bu (⊥ b)", "relative_intensity": 0, "raman_active": false, "kinetic_energy": "Ba 87%"}, {"frequency_cm-1": 57, "symmetry": "Bg", "relative_intensity": null, "raman_active": true, "kinetic_energy": "Ba 75%, O 20%"}, {"frequency_cm-1": 57, "symmetry": "Ag", "relative_intensity": null, "raman_active": true, "kinetic_energy": "Ba 82%"}, {"frequency_cm-1": 59, "symmetry": "Bu (⊥ b)", "relative_intensity": 0, "raman_active": false, "kinetic_energy": "Ba 86%"}, {"frequency_cm-1": 62, "symmetry": "Bg", "relative_intensity": null, "raman_active": true, "kinetic_energy": "Ba 90%"}, {"frequency_cm-1": 64, "symmetry": "Bu (⊥ b)", "relative_intensity": 1, "raman_active": false, "kinetic_energy": "Ba 85%"}, {"frequency_cm-1": 64, "symmetry": "Ag", "relative_intensity": null, "raman_active": true, "kinetic_energy": "Ba 90%"}, {"frequency_cm-1": 64, "symmetry": "Au (∥ b)", "relative_intensity": 0, "raman_active": false, "kinetic_energy": "Ba 89%"}, {"frequency_cm-1": 66, "symmetry": "Ag", "relative_intensity": null, "raman_active": true, "kinetic_energy": "Ba 90%"}, {"frequency_cm-1": 67, "symmetry": "Bg", "relative_intensity": null, "raman_active": true, "kinetic_energy": "Ba 79%"}, {"frequency_cm-1": 67, "symmetry": "Ag", "relative_intensity": null, "raman_active": true, "kinetic_energy": "Ba 89%"}, {"frequency_cm-1": 68, "symmetry": "Bu (⊥ b)", "relative_intensity": 3, "raman_active": false, "kinetic_energy": "Ba 80%"}, {"frequency_cm-1": 71, "symmetry": "Au (∥ b)", "relative_intensity": 0, "raman_active": false, "kinetic_energy": "Ba 84%"}, {"frequency_cm-1": 72, "symmetry": "Ag", "relative_intensity": null, "raman_active": true, "kinetic_energy": "Ba 92%"}, {"frequency_cm-1": 73, "symmetry": "Bg", "relative_intensity": null, "raman_active": true, "kinetic_energy": "Ba 84%"}, {"frequency_cm-1": 74, "symmetry": "Bu (⊥ b)", "relative_intensity": 4, "raman_active": false, "kinetic_energy": "Ba 79%, O 15%"}, {"frequency_cm-1": 75, "symmetry": "Au (∥ b)", "relative_intensity": 0, "raman_active": false, "kinetic_energy": "Ba 93%"}, {"frequency_cm-1": 78, "symmetry": "Ag", "relative_intensity": null, "raman_active": true, "kinetic_energy": "Ba 88%"}, {"frequency_cm-1": 80, "symmetry": "Au (∥ b)", "relative_intensity": 0, "raman_active": false, "kinetic_energy": "Ba 90%"}, {"frequency_cm-1": 81, "symmetry": "Bg", "relative_intensity": null, "raman_active": true, "kinetic_energy": "Ba 91%"}, {"frequency_cm-1": 81, "symmetry": "Ag", "relative_intensity": null, "raman_active": true, "kinetic_energy": "Ba 88%"}, {"frequency_cm-1": 83, "symmetry": "Bu (⊥ b)", "relative_intensity": 0, "raman_active": false, "kinetic_energy": "Ba 93%"}, {"frequency_cm-1": 84, "symmetry": "Bu (⊥ b)", "relative_intensity": 5, "raman_active": false, "kinetic_energy": "Ba 86%"}, {"frequency_cm-1": 86, "symmetry": "Ag", "relative_intensity": null, "raman_active": true, "kinetic_energy": "Ba 79%"}, {"frequency_cm-1": 86, "symmetry": "Ag", "relative_intensity": null, "raman_active": true, "kinetic_energy": "Ba 88%"}, {"frequency_cm-1": 87, "symmetry": "Bg", "relative_intensity": null, "raman_active": true, "kinetic_energy": "Ba 86%"}, {"frequency_cm-1": 87, "symmetry": "Au (∥ b)", "relative_intensity": 0, "raman_active": false, "kinetic_energy": "Ba 83%"}, {"frequency_cm-1": 89, "symmetry": "Bu (⊥ b)", "relative_intensity": 1, "raman_active": false, "kinetic_energy": "Ba 81%"}, {"frequency_cm-1": 90, "symmetry": "Au (∥ b)", "relative_intensity": 2, "raman_active": false, "kinetic_energy": "Ba 87%"}, {"frequency_cm-1": 92, "symmetry": "Bu (⊥ b)", "relative_intensity": 11, "raman_active": false, "kinetic_energy": "Ba 66%, O 28%"}, {"frequency_cm-1": 93, "symmetry": "Bg", "relative_intensity": null, "raman_active": true, "kinetic_energy": "Ba 92%"}, {"frequency_cm-1": 94, "symmetry": "Ag", "relative_intensity": null, "raman_active": true, "kinetic_energy": "Ba 83%"}, {"frequency_cm-1": 94, "symmetry": "Au (∥ b)", "relative_intensity": 0, "raman_active": false, "kinetic_energy": "Ba 67%, O 17%, Ga 15%"}, {"frequency_cm-1": 96, "symmetry": "Ag", "relative_intensity": null, "raman_active": true, "kinetic_energy": "Ba 81%"}, {"frequency_cm-1": 97, "symmetry": "Au (∥ b)", "relative_intensity": 1, "raman_active": false, "kinetic_energy": "Ba 52%, Ga 26%, O 22%"}, {"frequency_cm-1": 97, "symmetry": "Ag", "relative_intensity": null, "raman_active": true, "kinetic_energy": "Ba 66%, O 21%"}, {"frequency_cm-1": 98, "symmetry": "Bg", "relative_intensity": null, "raman_active": true, "kinetic_energy": "Ba 88%"}, {"frequency_cm-1": 99, "symmetry": "Bu (⊥ b)", "relative_intensity": 2, "raman_active": false, "kinetic_energy": "Ba 80%, O 15%"}, {"frequency_cm-1": 99, "symmetry": "Bg", "relative_intensity": null, "raman_active": true, "kinetic_energy": "Ba 80%"}, {"frequency_cm-1": 101, "symmetry": "Au (∥ b)", "relative_intensity": 4, "raman_active": false, "kinetic_energy": "Ba 54%, O 32%"}, {"frequency_cm-1": 101, "symmetry": "Bu (⊥ b)", "relative_intensity": 6, "raman_active": false, "kinetic_energy": "Ba 67%, O 20%"}, {"frequency_cm-1": 102, "symmetry": "Bg", "relative_intensity": null, "raman_active": true, "kinetic_energy": "Ba 56%, O 33%"}, {"frequency_cm-1": 105, "symmetry": "Bu (⊥ b)", "relative_intensity": 1, "raman_active": false, "kinetic_energy": "Ba 87%"}, {"frequency_cm-1": 107, "symmetry": "Ag", "relative_intensity": null, "raman_active": true, "kinetic_energy": "Ba 53%, O 27%, Ga 20%"}, {"frequency_cm-1": 108, "symmetry": "Bg", "relative_intensity": null, "raman_active": true, "kinetic_energy": "Ba 38%, Ga 36%, O 26%"}, {"frequency_cm-1": 108, "symmetry": "Bu (⊥ b)", "relative_intensity": 16, "raman_active": false, "kinetic_energy": "Ba 66%, O 21%"}, {"frequency_cm-1": 109, "symmetry": "Ag", "relative_intensity": null, "raman_active": true, "kinetic_energy": "Ba 75%, Ga 17%"}, {"frequency_cm-1": 112, "symmetry": "Au (∥ b)", "relative_intensity": 0, "raman_active": false, "kinetic_energy": "Ba 45%, O 33%, Ga 21%"}, {"frequency_cm-1": 113, "symmetry": "Ag", "relative_intensity": null, "raman_active": true, "kinetic_energy": "Ba 62%, O 26%"}, {"frequency_cm-1": 114, "symmetry": "Bu (⊥ b)", "relative_intensity": 5, "raman_active": false, "kinetic_energy": "O 46%, Ba 31%, Ga 23%"}, {"frequency_cm-1": 114, "symmetry": "Au (∥ b)", "relative_intensity": 7, "raman_active": false, "kinetic_energy": "Ba 44%, O 34%, Ga 22%"}, {"frequency_cm-1": 116, "symmetry": "Bg", "relative_intensity": null, "raman_active": true, "kinetic_energy": "Ba 55%, O 24%, Ga 22%"}, {"frequency_cm-1": 118, "symmetry": "Bu (⊥ b)", "relative_intensity": 3, "raman_active": false, "kinetic_energy": "Ba 81%"}, {"frequency_cm-1": 118, "symmetry": "Au (∥ b)", "relative_intensity": 0, "raman_active": false, "kinetic_energy": "Ba 50%, Ga 26%, O 24%"}, {"frequency_cm-1": 121, "symmetry": "Bg", "relative_intensity": null, "raman_active": true, "kinetic_energy": "Ba 54%, O 29%, Ga 17%"}, {"frequency_cm-1": 122, "symmetry": "Ag", "relative_intensity": null, "raman_active": true, "kinetic_energy": "Ba 44%, O 32%, Ga 24%"}, {"frequency_cm-1": 123, "symmetry": "Bu (⊥ b)", "relative_intensity": 0, "raman_active": false, "kinetic_energy": "O 49%, Ba 43%"}, {"frequency_cm-1": 125, "symmetry": "Bu (⊥ b)", "relative_intensity": 0, "raman_active": false, "kinetic_energy": "Ba 45%, O 30%, Ga 25%"}, {"frequency_cm-1": 125, "symmetry": "Bg", "relative_intensity": null, "raman_active": true, "kinetic_energy": "Ba 71%"}, {"frequency_cm-1": 126, "symmetry": "Au (∥ b)", "relative_intensity": 0, "raman_active": false, "kinetic_energy": "Ba 51%, O 29%, Ga 20%"}, {"frequency_cm-1": 127, "symmetry": "Ag", "relative_intensity": null, "raman_active": true, "kinetic_energy": "O 46%, Ba 37%, Ga 17%"}, {"frequency_cm-1": 127, "symmetry": "Bg", "relative_intensity": null, "raman_active": true, "kinetic_energy": "Ba 48%, O 36%, Ga 16%"}, {"frequency_cm-1": 134, "symmetry": "Au (∥ b)", "relative_intensity": 2, "raman_active": false, "kinetic_energy": "Ba 53%, O 26%, Ga 20%"}, {"frequency_cm-1": 134, "symmetry": "Au (∥ b)", "relative_intensity": 0, "raman_active": false, "kinetic_energy": "Ba 54%, O 28%, Ga 18%"}, {"frequency_cm-1": 135, "symmetry": "Bu (⊥ b)", "relative_intensity": 15, "raman_active": false, "kinetic_energy": "O 54%, Ba 24%, Ga 22%"}, {"frequency_cm-1": 136, "symmetry": "Ag", "relative_intensity": null, "raman_active": true, "kinetic_energy": "Ba 46%, O 44%"}, {"frequency_cm-1": 137, "symmetry": "Bg", "relative_intensity": null, "raman_active": true, "kinetic_energy": "Ba 60%, O 27%"}, {"frequency_cm-1": 137, "symmetry": "Au (∥ b)", "relative_intensity": 0, "raman_active": false, "kinetic_energy": "Ba 51%, O 33%, Ga 16%"}, {"frequency_cm-1": 139, "symmetry": "Bu (⊥ b)", "relative_intensity": 5, "raman_active": false, "kinetic_energy": "O 45%, Ba 41%"}, {"frequency_cm-1": 140, "symmetry": "Bg", "relative_intensity": null, "raman_active": true, "kinetic_energy": "Ba 47%, O 44%"}, {"frequency_cm-1": 141, "symmetry": "Bg", "relative_intensity": null, "raman_active": true, "kinetic_energy": "Ba 67%, O 19%"}, {"frequency_cm-1": 141, "symmetry": "Ag", "relative_intensity": null, "raman_active": true, "kinetic_energy": "O 57%, Ba 33%"}, {"frequency_cm-1": 143, "symmetry": "Au (∥ b)", "relative_intensity": 0, "raman_active": false, "kinetic_energy": "O 62%, Ga 22%, Ba 16%"}, {"frequency_cm-1": 146, "symmetry": "Bu (⊥ b)", "relative_intensity": 8, "raman_active": false, "kinetic_energy": "O 54%, Ba 25%, Ga 20%"}, {"frequency_cm-1": 148, "symmetry": "Ag", "relative_intensity": null, "raman_active": true, "kinetic_energy": "Ba 45%, O 42%"}, {"frequency_cm-1": 148, "symmetry": "Bg", "relative_intensity": null, "raman_active": true, "kinetic_energy": "O 45%, Ba 36%, Ga 19%"}, {"frequency_cm-1": 149, "symmetry": "Bu (⊥ b)", "relative_intensity": 16, "raman_active": false, "kinetic_energy": "O 62%, Ga 21%, Ba 18%"}, {"frequency_cm-1": 150, "symmetry": "Ag", "relative_intensity": null, "raman_active": true, "kinetic_energy": "O 66%, Ga 17%, Ba 17%"}, {"frequency_cm-1": 151, "symmetry": "Au (∥ b)", "relative_intensity": 0, "raman_active": false, "kinetic_energy": "Ba 67%, O 22%"}, {"frequency_cm-1": 153, "symmetry": "Bu (⊥ b)", "relative_intensity": 2, "raman_active": false, "kinetic_energy": "O 57%, Ga 22%, Ba 21%"}, {"frequency_cm-1": 155, "symmetry": "Au (∥ b)", "relative_intensity": 6, "raman_active": false, "kinetic_energy": "O 49%, Ba 36%, Ga 15%"}, {"frequency_cm-1": 156, "symmetry": "Au (∥ b)", "relative_intensity": 34, "raman_active": false, "kinetic_energy": "Ba 46%, O 38%, Ga 16%"}, {"frequency_cm-1": 159, "symmetry": "Bg", "relative_intensity": null, "raman_active": true, "kinetic_energy": "O 51%, Ba 38%"}, {"frequency_cm-1": 159, "symmetry": "Au (∥ b)", "relative_intensity": 1, "raman_active": false, "kinetic_energy": "O 59%, Ba 32%"}, {"frequency_cm-1": 159, "symmetry": "Bu (⊥ b)", "relative_intensity": 0, "raman_active": false, "kinetic_energy": "O 55%, Ga 29%, Ba 16%"}, {"frequency_cm-1": 161, "symmetry": "Ag", "relative_intensity": null, "raman_active": true, "kinetic_energy": "O 61%, Ga 30%"}, {"frequency_cm-1": 161, "symmetry": "Au (∥ b)", "relative_intensity": 4, "raman_active": false, "kinetic_energy": "O 61%, Ba 25%"}, {"frequency_cm-1": 164, "symmetry": "Bg", "relative_intensity": null, "raman_active": true, "kinetic_energy": "O 68%, Ba 28%"}, {"frequency_cm-1": 164, "symmetry": "Bu (⊥ b)", "relative_intensity": 18, "raman_active": false, "kinetic_energy": "O 42%, Ga 33%, Ba 25%"}, {"frequency_cm-1": 164, "symmetry": "Ag", "relative_intensity": null, "raman_active": true, "kinetic_energy": "O 54%, Ga 33%"}, {"frequency_cm-1": 165, "symmetry": "Au (∥ b)", "relative_intensity": 4, "raman_active": false, "kinetic_energy": "O 48%, Ba 28%, Ga 24%"}, {"frequency_cm-1": 166, "symmetry": "Bg", "relative_intensity": null, "raman_active": true, "kinetic_energy": "O 58%, Ga 25%, Ba 17%", "motion": "turns Ga₂O₇ groups"}, {"frequency_cm-1": 169, "symmetry": "Bg", "relative_intensity": null, "raman_active": true, "kinetic_energy": "O 39%, Ba 39%, Ga 22%"}, {"frequency_cm-1": 170, "symmetry": "Au (∥ b)", "relative_intensity": 2, "raman_active": false, "kinetic_energy": "O 61%, Ga 24%"}, {"frequency_cm-1": 170, "symmetry": "Bu (⊥ b)", "relative_intensity": 7, "raman_active": false, "kinetic_energy": "O 65%, Ga 27%"}, {"frequency_cm-1": 170, "symmetry": "Ag", "relative_intensity": null, "raman_active": true, "kinetic_energy": "O 56%, Ga 23%, Ba 20%"}, {"frequency_cm-1": 175, "symmetry": "Au (∥ b)", "relative_intensity": 0, "raman_active": false, "kinetic_energy": "O 78%", "motion": "bends Ga₂O₇ groups"}, {"frequency_cm-1": 175, "symmetry": "Bg", "relative_intensity": null, "raman_active": true, "kinetic_energy": "O 64%, Ba 19%, Ga 18%"}, {"frequency_cm-1": 178, "symmetry": "Bu (⊥ b)", "relative_intensity": 1, "raman_active": false, "kinetic_energy": "O 53%, Ga 32%"}, {"frequency_cm-1": 179, "symmetry": "Bg", "relative_intensity": null, "raman_active": true, "kinetic_energy": "O 41%, Ga 32%, Ba 27%"}, {"frequency_cm-1": 179, "symmetry": "Ag", "relative_intensity": null, "raman_active": true, "kinetic_energy": "O 54%, Ga 32%"}, {"frequency_cm-1": 180, "symmetry": "Au (∥ b)", "relative_intensity": 4, "raman_active": false, "kinetic_energy": "O 52%, Ba 27%, Ga 21%"}, {"frequency_cm-1": 182, "symmetry": "Bu (⊥ b)", "relative_intensity": 3, "raman_active": false, "kinetic_energy": "O 52%, Ga 38%"}, {"frequency_cm-1": 183, "symmetry": "Ag", "relative_intensity": null, "raman_active": true, "kinetic_energy": "O 52%, Ga 37%"}, {"frequency_cm-1": 185, "symmetry": "Bg", "relative_intensity": null, "raman_active": true, "kinetic_energy": "Ga 46%, O 42%", "motion": "turns Ga₂O₇ groups"}, {"frequency_cm-1": 187, "symmetry": "Ag", "relative_intensity": null, "raman_active": true, "kinetic_energy": "O 77%", "motion": "bends Ga₂O₇ groups"}, {"frequency_cm-1": 190, "symmetry": "Bu (⊥ b)", "relative_intensity": 2, "raman_active": false, "kinetic_energy": "O 81%", "motion": "bends Ga₂O₇ groups"}, {"frequency_cm-1": 191, "symmetry": "Bg", "relative_intensity": null, "raman_active": true, "kinetic_energy": "O 69%, Ba 16%, Ga 15%", "motion": "bends Ga₂O₇ groups"}, {"frequency_cm-1": 193, "symmetry": "Ag", "relative_intensity": null, "raman_active": true, "kinetic_energy": "O 54%, Ga 41%", "motion": "bends Ga₂O₇ groups"}, {"frequency_cm-1": 194, "symmetry": "Au (∥ b)", "relative_intensity": 1, "raman_active": false, "kinetic_energy": "O 62%, Ga 25%"}, {"frequency_cm-1": 194, "symmetry": "Bu (⊥ b)", "relative_intensity": 1, "raman_active": false, "kinetic_energy": "O 70%, Ga 27%", "motion": "bends Ga₂O₇ groups"}, {"frequency_cm-1": 201, "symmetry": "Bu (⊥ b)", "relative_intensity": 0, "raman_active": false, "kinetic_energy": "O 58%, Ga 29%", "motion": "bends Ga₂O₇ groups"}, {"frequency_cm-1": 203, "symmetry": "Au (∥ b)", "relative_intensity": 0, "raman_active": false, "kinetic_energy": "O 80%", "motion": "bends Ga₂O₇ groups"}, {"frequency_cm-1": 205, "symmetry": "Bg", "relative_intensity": null, "raman_active": true, "kinetic_energy": "O 46%, Ga 45%"}, {"frequency_cm-1": 206, "symmetry": "Bg", "relative_intensity": null, "raman_active": true, "kinetic_energy": "Ga 50%, O 46%"}, {"frequency_cm-1": 210, "symmetry": "Au (∥ b)", "relative_intensity": 0, "raman_active": false, "kinetic_energy": "O 79%", "motion": "bends Ga₂O₇ groups"}, {"frequency_cm-1": 216, "symmetry": "Ag", "relative_intensity": null, "raman_active": true, "kinetic_energy": "O 48%, Ga 46%"}, {"frequency_cm-1": 217, "symmetry": "Au (∥ b)", "relative_intensity": 0, "raman_active": false, "kinetic_energy": "O 82%", "motion": "bends Ga₂O₇ groups"}, {"frequency_cm-1": 219, "symmetry": "Bu (⊥ b)", "relative_intensity": 0, "raman_active": false, "kinetic_energy": "O 59%, Ga 37%", "motion": "bends Ga₂O₇ groups"}, {"frequency_cm-1": 222, "symmetry": "Bg", "relative_intensity": null, "raman_active": true, "kinetic_energy": "O 84%", "motion": "bends Ga₂O₇ groups"}, {"frequency_cm-1": 224, "symmetry": "Ag", "relative_intensity": null, "raman_active": true, "kinetic_energy": "O 65%, Ga 31%", "motion": "bends Ga₂O₇ groups"}, {"frequency_cm-1": 227, "symmetry": "Ag", "relative_intensity": null, "raman_active": true, "kinetic_energy": "O 65%, Ga 33%", "motion": "bends Ga₂O₇ groups"}, {"frequency_cm-1": 237, "symmetry": "Bg", "relative_intensity": null, "raman_active": true, "kinetic_energy": "O 68%, Ga 28%", "motion": "bends Ga₂O₇ groups"}, {"frequency_cm-1": 239, "symmetry": "Bu (⊥ b)", "relative_intensity": 0, "raman_active": false, "kinetic_energy": "O 88%", "motion": "bends Ga₂O₇ groups"}, {"frequency_cm-1": 241, "symmetry": "Au (∥ b)", "relative_intensity": 0, "raman_active": false, "kinetic_energy": "O 74%, Ga 21%", "motion": "bends Ga₂O₇ groups"}, {"frequency_cm-1": 243, "symmetry": "Bg", "relative_intensity": null, "raman_active": true, "kinetic_energy": "O 76%, Ga 22%", "motion": "bends Ga₂O₇ groups"}, {"frequency_cm-1": 243, "symmetry": "Ag", "relative_intensity": null, "raman_active": true, "kinetic_energy": "O 65%, Ga 32%", "motion": "bends Ga₂O₇ groups"}, {"frequency_cm-1": 245, "symmetry": "Bu (⊥ b)", "relative_intensity": 0, "raman_active": false, "kinetic_energy": "O 63%, Ga 32%", "motion": "bends Ga₂O₇ groups"}, {"frequency_cm-1": 246, "symmetry": "Bg", "relative_intensity": null, "raman_active": true, "kinetic_energy": "O 66%, Ga 31%", "motion": "bends Ga₂O₇ groups"}, {"frequency_cm-1": 248, "symmetry": "Ag", "relative_intensity": null, "raman_active": true, "kinetic_energy": "O 82%, Ga 16%", "motion": "bends Ga₂O₇ groups"}, {"frequency_cm-1": 250, "symmetry": "Au (∥ b)", "relative_intensity": 0, "raman_active": false, "kinetic_energy": "O 85%", "motion": "bends Ga₂O₇ groups"}, {"frequency_cm-1": 260, "symmetry": "Au (∥ b)", "relative_intensity": 5, "raman_active": false, "kinetic_energy": "O 66%, Ga 31%", "motion": "bends Ga₂O₇ groups"}, {"frequency_cm-1": 261, "symmetry": "Bu (⊥ b)", "relative_intensity": 100, "raman_active": false, "kinetic_energy": "O 64%, Ga 35%", "motion": "bends Ga₂O₇ groups"}, {"frequency_cm-1": 272, "symmetry": "Ag", "relative_intensity": null, "raman_active": true, "kinetic_energy": "O 87%", "motion": "bends Ga₂O₇ groups"}, {"frequency_cm-1": 273, "symmetry": "Bu (⊥ b)", "relative_intensity": 17, "raman_active": false, "kinetic_energy": "O 92%", "motion": "bends Ga₂O₇ groups"}, {"frequency_cm-1": 276, "symmetry": "Au (∥ b)", "relative_intensity": 2, "raman_active": false, "kinetic_energy": "O 73%, Ga 25%", "motion": "bends Ga₂O₇ groups"}, {"frequency_cm-1": 276, "symmetry": "Bg", "relative_intensity": null, "raman_active": true, "kinetic_energy": "O 75%, Ga 22%", "motion": "bends Ga₂O₇ groups"}, {"frequency_cm-1": 277, "symmetry": "Au (∥ b)", "relative_intensity": 20, "raman_active": false, "kinetic_energy": "O 75%, Ga 23%", "motion": "bends Ga₂O₇ groups"}, {"frequency_cm-1": 278, "symmetry": "Bu (⊥ b)", "relative_intensity": 5, "raman_active": false, "kinetic_energy": "O 73%, Ga 25%", "motion": "bends Ga₂O₇ groups"}, {"frequency_cm-1": 279, "symmetry": "Bu (⊥ b)", "relative_intensity": 17, "raman_active": false, "kinetic_energy": "O 72%, Ga 26%", "motion": "bends Ga₂O₇ groups"}, {"frequency_cm-1": 282, "symmetry": "Bg", "relative_intensity": null, "raman_active": true, "kinetic_energy": "O 89%", "motion": "bends Ga₂O₇ groups"}, {"frequency_cm-1": 282, "symmetry": "Ag", "relative_intensity": null, "raman_active": true, "kinetic_energy": "O 74%, Ga 23%", "motion": "bends Ga₂O₇ groups"}, {"frequency_cm-1": 287, "symmetry": "Ag", "relative_intensity": null, "raman_active": true, "kinetic_energy": "O 82%, Ga 17%", "motion": "bends Ga₂O₇ groups"}, {"frequency_cm-1": 290, "symmetry": "Au (∥ b)", "relative_intensity": 0, "raman_active": false, "kinetic_energy": "O 83%", "motion": "bends Ga₂O₇ groups"}, {"frequency_cm-1": 293, "symmetry": "Bu (⊥ b)", "relative_intensity": 22, "raman_active": false, "kinetic_energy": "O 76%, Ga 23%", "motion": "bends Ga₂O₇ groups"}, {"frequency_cm-1": 293, "symmetry": "Bg", "relative_intensity": null, "raman_active": true, "kinetic_energy": "O 77%, Ga 22%", "motion": "bends Ga₂O₇ groups"}, {"frequency_cm-1": 296, "symmetry": "Ag", "relative_intensity": null, "raman_active": true, "kinetic_energy": "O 75%, Ga 22%", "motion": "bends Ga₂O₇ groups"}, {"frequency_cm-1": 297, "symmetry": "Au (∥ b)", "relative_intensity": 6, "raman_active": false, "kinetic_energy": "O 74%, Ga 25%", "motion": "bends Ga₂O₇ groups"}, {"frequency_cm-1": 298, "symmetry": "Ag", "relative_intensity": null, "raman_active": true, "kinetic_energy": "O 74%, Ga 22%", "motion": "bends Ga₂O₇ groups"}, {"frequency_cm-1": 301, "symmetry": "Bg", "relative_intensity": null, "raman_active": true, "kinetic_energy": "O 79%, Ga 20%", "motion": "bends Ga₂O₇ groups"}, {"frequency_cm-1": 305, "symmetry": "Bg", "relative_intensity": null, "raman_active": true, "kinetic_energy": "O 76%, Ga 22%", "motion": "bends Ga₂O₇ groups"}, {"frequency_cm-1": 306, "symmetry": "Au (∥ b)", "relative_intensity": 3, "raman_active": false, "kinetic_energy": "O 78%, Ga 20%", "motion": "bends Ga₂O₇ groups"}, {"frequency_cm-1": 307, "symmetry": "Bu (⊥ b)", "relative_intensity": 9, "raman_active": false, "kinetic_energy": "O 85%", "motion": "bends Ga₂O₇ groups"}, {"frequency_cm-1": 311, "symmetry": "Au (∥ b)", "relative_intensity": 3, "raman_active": false, "kinetic_energy": "O 67%, Ga 31%"}, {"frequency_cm-1": 311, "symmetry": "Ag", "relative_intensity": null, "raman_active": true, "kinetic_energy": "O 78%, Ga 20%", "motion": "bends Ga₂O₇ groups"}, {"frequency_cm-1": 325, "symmetry": "Au (∥ b)", "relative_intensity": 14, "raman_active": false, "kinetic_energy": "O 78%, Ga 20%", "motion": "bends Ga₂O₇ groups"}, {"frequency_cm-1": 325, "symmetry": "Bu (⊥ b)", "relative_intensity": 12, "raman_active": false, "kinetic_energy": "O 74%, Ga 25%", "motion": "bends Ga₂O₇ groups"}, {"frequency_cm-1": 332, "symmetry": "Bg", "relative_intensity": null, "raman_active": true, "kinetic_energy": "O 73%, Ga 26%", "motion": "bends Ga₂O₇ groups"}, {"frequency_cm-1": 334, "symmetry": "Ag", "relative_intensity": null, "raman_active": true, "kinetic_energy": "O 69%, Ga 29%", "motion": "bends Ga₂O₇ groups"}, {"frequency_cm-1": 335, "symmetry": "Au (∥ b)", "relative_intensity": 1, "raman_active": false, "kinetic_energy": "O 91%", "motion": "bends Ga₂O₇ groups"}, {"frequency_cm-1": 338, "symmetry": "Bg", "relative_intensity": null, "raman_active": true, "kinetic_energy": "O 74%, Ga 25%", "motion": "bends Ga₂O₇ groups"}, {"frequency_cm-1": 339, "symmetry": "Bu (⊥ b)", "relative_intensity": 2, "raman_active": false, "kinetic_energy": "O 89%", "motion": "bends Ga₂O₇ groups"}, {"frequency_cm-1": 342, "symmetry": "Ag", "relative_intensity": null, "raman_active": true, "kinetic_energy": "O 79%, Ga 19%", "motion": "bends Ga₂O₇ groups"}, {"frequency_cm-1": 344, "symmetry": "Bg", "relative_intensity": null, "raman_active": true, "kinetic_energy": "O 85%", "motion": "bends Ga₂O₇ groups"}, {"frequency_cm-1": 347, "symmetry": "Bu (⊥ b)", "relative_intensity": 0, "raman_active": false, "kinetic_energy": "O 91%", "motion": "bends Ga₂O₇ groups"}, {"frequency_cm-1": 349, "symmetry": "Au (∥ b)", "relative_intensity": 19, "raman_active": false, "kinetic_energy": "O 82%, Ga 17%", "motion": "bends Ga₂O₇ groups"}, {"frequency_cm-1": 352, "symmetry": "Au (∥ b)", "relative_intensity": 14, "raman_active": false, "kinetic_energy": "O 87%", "motion": "bends Ga₂O₇ groups"}, {"frequency_cm-1": 354, "symmetry": "Bg", "relative_intensity": null, "raman_active": true, "kinetic_energy": "O 82%, Ga 15%", "motion": "bends Ga₂O₇ groups"}, {"frequency_cm-1": 358, "symmetry": "Ag", "relative_intensity": null, "raman_active": true, "kinetic_energy": "O 88%", "motion": "bends Ga₂O₇ groups"}, {"frequency_cm-1": 359, "symmetry": "Bu (⊥ b)", "relative_intensity": 3, "raman_active": false, "kinetic_energy": "O 91%", "motion": "bends Ga₂O₇ groups"}, {"frequency_cm-1": 363, "symmetry": "Bg", "relative_intensity": null, "raman_active": true, "kinetic_energy": "O 89%", "motion": "bends Ga₂O₇ groups"}, {"frequency_cm-1": 363, "symmetry": "Au (∥ b)", "relative_intensity": 0, "raman_active": false, "kinetic_energy": "O 88%", "motion": "bends Ga₂O₇ groups"}, {"frequency_cm-1": 376, "symmetry": "Bg", "relative_intensity": null, "raman_active": true, "kinetic_energy": "O 89%", "motion": "bends Ga₂O₇ groups"}, {"frequency_cm-1": 379, "symmetry": "Ag", "relative_intensity": null, "raman_active": true, "kinetic_energy": "O 90%", "motion": "bends Ga₂O₇ groups"}, {"frequency_cm-1": 381, "symmetry": "Bu (⊥ b)", "relative_intensity": 0, "raman_active": false, "kinetic_energy": "O 90%", "motion": "bends Ga₂O₇ groups"}, {"frequency_cm-1": 386, "symmetry": "Ag", "relative_intensity": null, "raman_active": true, "kinetic_energy": "O 89%", "motion": "bends Ga₂O₇ groups"}, {"frequency_cm-1": 387, "symmetry": "Bu (⊥ b)", "relative_intensity": 0, "raman_active": false, "kinetic_energy": "O 93%", "motion": "bends Ga₂O₇ groups"}, {"frequency_cm-1": 552, "symmetry": "Bu (⊥ b)", "relative_intensity": 23, "raman_active": false, "kinetic_energy": "O 91%", "motion": "stretches Ga–O"}, {"frequency_cm-1": 552, "symmetry": "Au (∥ b)", "relative_intensity": 1, "raman_active": false, "kinetic_energy": "O 90%", "motion": "stretches Ga–O"}, {"frequency_cm-1": 560, "symmetry": "Bg", "relative_intensity": null, "raman_active": true, "kinetic_energy": "O 92%", "motion": "stretches Ga–O"}, {"frequency_cm-1": 563, "symmetry": "Bu (⊥ b)", "relative_intensity": 45, "raman_active": false, "kinetic_energy": "O 93%", "motion": "stretches Ga–O"}, {"frequency_cm-1": 563, "symmetry": "Au (∥ b)", "relative_intensity": 0, "raman_active": false, "kinetic_energy": "O 92%", "motion": "stretches Ga–O"}, {"frequency_cm-1": 565, "symmetry": "Ag", "relative_intensity": null, "raman_active": true, "kinetic_energy": "O 91%", "motion": "stretches Ga–O"}, {"frequency_cm-1": 568, "symmetry": "Ag", "relative_intensity": null, "raman_active": true, "kinetic_energy": "O 84%, Ga 16%", "motion": "stretches Ga–O antisymmetrically"}, {"frequency_cm-1": 570, "symmetry": "Bg", "relative_intensity": null, "raman_active": true, "kinetic_energy": "O 85%, Ga 15%", "motion": "stretches Ga–O antisymmetrically"}, {"frequency_cm-1": 582, "symmetry": "Bu (⊥ b)", "relative_intensity": 42, "raman_active": false, "kinetic_energy": "O 84%, Ga 16%", "motion": "stretches Ga–O antisymmetrically"}, {"frequency_cm-1": 583, "symmetry": "Au (∥ b)", "relative_intensity": 7, "raman_active": false, "kinetic_energy": "O 84%, Ga 16%", "motion": "stretches Ga–O antisymmetrically"}, {"frequency_cm-1": 585, "symmetry": "Bg", "relative_intensity": null, "raman_active": true, "kinetic_energy": "O 85%", "motion": "stretches Ga–O antisymmetrically"}, {"frequency_cm-1": 588, "symmetry": "Au (∥ b)", "relative_intensity": 43, "raman_active": false, "kinetic_energy": "O 86%", "motion": "stretches Ga–O antisymmetrically"}, {"frequency_cm-1": 588, "symmetry": "Ag", "relative_intensity": null, "raman_active": true, "kinetic_energy": "O 83%, Ga 17%", "motion": "stretches Ga–O antisymmetrically"}, {"frequency_cm-1": 593, "symmetry": "Bg", "relative_intensity": null, "raman_active": true, "kinetic_energy": "O 85%, Ga 15%", "motion": "stretches Ga–O antisymmetrically"}, {"frequency_cm-1": 594, "symmetry": "Ag", "relative_intensity": null, "raman_active": true, "kinetic_energy": "O 83%, Ga 17%", "motion": "stretches Ga–O antisymmetrically"}, {"frequency_cm-1": 600, "symmetry": "Bu (⊥ b)", "relative_intensity": 6, "raman_active": false, "kinetic_energy": "O 84%, Ga 16%", "motion": "stretches Ga–O antisymmetrically"}, {"frequency_cm-1": 603, "symmetry": "Au (∥ b)", "relative_intensity": 8, "raman_active": false, "kinetic_energy": "O 86%", "motion": "stretches Ga–O antisymmetrically"}, {"frequency_cm-1": 611, "symmetry": "Bg", "relative_intensity": null, "raman_active": true, "kinetic_energy": "O 84%, Ga 16%", "motion": "stretches Ga–O antisymmetrically"}, {"frequency_cm-1": 616, "symmetry": "Au (∥ b)", "relative_intensity": 1, "raman_active": false, "kinetic_energy": "O 83%, Ga 17%", "motion": "stretches Ga–O antisymmetrically"}, {"frequency_cm-1": 618, "symmetry": "Bu (⊥ b)", "relative_intensity": 48, "raman_active": false, "kinetic_energy": "O 82%, Ga 18%", "motion": "stretches Ga–O antisymmetrically"}, {"frequency_cm-1": 619, "symmetry": "Ag", "relative_intensity": null, "raman_active": true, "kinetic_energy": "O 81%, Ga 18%", "motion": "stretches Ga–O antisymmetrically"}, {"frequency_cm-1": 624, "symmetry": "Au (∥ b)", "relative_intensity": 25, "raman_active": false, "kinetic_energy": "O 84%, Ga 16%", "motion": "stretches Ga–O antisymmetrically"}, {"frequency_cm-1": 628, "symmetry": "Bg", "relative_intensity": null, "raman_active": true, "kinetic_energy": "O 83%, Ga 17%", "motion": "stretches Ga–O antisymmetrically"}, {"frequency_cm-1": 635, "symmetry": "Bu (⊥ b)", "relative_intensity": 0, "raman_active": false, "kinetic_energy": "O 84%, Ga 16%", "motion": "stretches Ga–O antisymmetrically"}, {"frequency_cm-1": 635, "symmetry": "Ag", "relative_intensity": null, "raman_active": true, "kinetic_energy": "O 90%", "motion": "stretches Ga–O"}, {"frequency_cm-1": 636, "symmetry": "Bg", "relative_intensity": null, "raman_active": true, "kinetic_energy": "O 83%, Ga 17%", "motion": "stretches Ga–O antisymmetrically"}, {"frequency_cm-1": 637, "symmetry": "Au (∥ b)", "relative_intensity": 25, "raman_active": false, "kinetic_energy": "O 83%, Ga 17%", "motion": "stretches Ga–O antisymmetrically"}, {"frequency_cm-1": 649, "symmetry": "Bu (⊥ b)", "relative_intensity": 4, "raman_active": false, "kinetic_energy": "O 90%", "motion": "stretches Ga–O"}, {"frequency_cm-1": 654, "symmetry": "Ag", "relative_intensity": null, "raman_active": true, "kinetic_energy": "O 82%, Ga 17%", "motion": "stretches Ga–O antisymmetrically"}, {"frequency_cm-1": 664, "symmetry": "Ag", "relative_intensity": null, "raman_active": true, "kinetic_energy": "O 97%", "motion": "stretches Ga–O symmetrically"}, {"frequency_cm-1": 665, "symmetry": "Bu (⊥ b)", "relative_intensity": 1, "raman_active": false, "kinetic_energy": "O 89%", "motion": "stretches Ga–O"}, {"frequency_cm-1": 671, "symmetry": "Ag", "relative_intensity": null, "raman_active": true, "kinetic_energy": "O 91%", "motion": "stretches Ga–O"}, {"frequency_cm-1": 673, "symmetry": "Bg", "relative_intensity": null, "raman_active": true, "kinetic_energy": "O 95%", "motion": "stretches Ga–O"}, {"frequency_cm-1": 674, "symmetry": "Bg", "relative_intensity": null, "raman_active": true, "kinetic_energy": "O 94%", "motion": "stretches Ga–O"}, {"frequency_cm-1": 677, "symmetry": "Au (∥ b)", "relative_intensity": 0, "raman_active": false, "kinetic_energy": "O 96%", "motion": "stretches Ga–O"}, {"frequency_cm-1": 685, "symmetry": "Bu (⊥ b)", "relative_intensity": 1, "raman_active": false, "kinetic_energy": "O 98%", "motion": "stretches Ga–O"}, {"frequency_cm-1": 686, "symmetry": "Bu (⊥ b)", "relative_intensity": 4, "raman_active": false, "kinetic_energy": "O 89%", "motion": "stretches Ga–O"}, {"frequency_cm-1": 686, "symmetry": "Au (∥ b)", "relative_intensity": 0, "raman_active": false, "kinetic_energy": "O 100%", "motion": "stretches Ga–O"}, {"frequency_cm-1": 686, "symmetry": "Bg", "relative_intensity": null, "raman_active": true, "kinetic_energy": "O 100%", "motion": "stretches Ga–O"}, {"frequency_cm-1": 689, "symmetry": "Ag", "relative_intensity": null, "raman_active": true, "kinetic_energy": "O 99%", "motion": "stretches Ga–O"}, {"frequency_cm-1": 693, "symmetry": "Au (∥ b)", "relative_intensity": 0, "raman_active": false, "kinetic_energy": "O 99%", "motion": "stretches Ga–O"}, {"frequency_cm-1": 696, "symmetry": "Bu (⊥ b)", "relative_intensity": 1, "raman_active": false, "kinetic_energy": "O 96%", "motion": "stretches Ga–O antisymmetrically"}]}, "structure": {"cell": {"a": 17.72, "b": 10.683, "c": 7.293, "beta": 98.77}, "sites": [["Ba", "4e", 0.0773, 0.0841, 0.6754], ["Ba", "4e", 0.0964, 0.7144, 0.5066], ["Ba", "4e", 0.2452, 0.2142, 0.9566], ["Ba", "4e", 0.2503, 0.5452, 0.7945], ["Ba", "4e", 0.4043, 0.7365, 0.5486], ["Ba", "4e", 0.4194, 0.1044, 0.6696], ["Ga", "4e", 0.0661, 0.0737, 0.2036], ["Ga", "4e", 0.2652, 0.5599, 0.299], ["Ga", "4e", 0.4106, 0.071, 0.187], ["O", "2a", 0, 0, 0], ["O", "4e", 0.0064, 0.6559, 0.1816], ["O", "4e", 0.1001, 0.5682, 0.8381], ["O", "4e", 0.1418, 0.1848, 0.1793], ["O", "4e", 0.1827, 0.5344, 0.4186], ["O", "4e", 0.2609, 0.0613, 0.6176], ["O", "4e", 0.2842, 0.7196, 0.2319], ["O", "4e", 0.3445, 0.1773, 0.2837], ["O", "4e", 0.3524, 0.0023, 0.9682], ["O", "4e", 0.4254, 0.5638, 0.8481], ["O", "4e", 0.4946, 0.1603, 0.1497]], "relaxed_in": "r²SCAN", "starting_structure": "a measured one from the Crystallography Open Database"}, "ground_state": {"method": "r²SCAN", "program": "dft", "energy_above_hull_meV_per_atom": 0, "magnetic_order": "none"}, "notes_on_the_results": {"notes": ["The Born charges, as means over directions and each element's atoms, are 2.69 for Ba, 2.60 for Ga and −2.28 for O. A line's dipole needn't follow from the mean Born charges, since their principal values run from −3.18 to −1.64 for O.", "The lowest vibration at Γ, at 16 cm⁻¹, is too near zero to tell whether the crystal would distort."]}, "run_times": {"this_property": ["r²SCAN DFPT Γ-point phonons, permittivity and Born charges with their ground state (78 atoms, 12 k-points, further k-points of its own for the field's response): 18 min on 16 vCPUs (AMD EPYC)."]}}